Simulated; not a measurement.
{"fragment": "Si2Cl6", "formula": "Si2Cl6", "covered_by": "Cl*, 9 in the cell, or 8.1 a nm²", "face": "CoSi₂(111)", "about": "Part of a network of reactions for the thermal atomic layer deposition of CoSi2 on itself. The slab was cut from the crystal at rev-vdW-DF2's lattice (a = 5.349 Å), and is 10.7 Å thick, with its lowest 50% of atoms held and Si outermost. In rev-vdW-DF2 it had the lowest surface energy of 18 endings of 9 low-index faces that aren't polar, each in its smallest cell, at chemical potentials midway between those of the film's equilibria with its two neighbouring solids. In rev-vdW-DF2's tests of this slab with Cl, CO and an adatom, a finer k-mesh than the energies' moved an energy of adsorption by up to 0.02 eV (1.6%), a wider cell (where the site was the same) by 0.01 eV (1.2%), and more held layers by 0.09 eV (7.5%), where the percentages are of those energies' mean size.", "method": "Plane-wave PAW DFT in our DFT code. rev-vdW-DF2 made the structures and vibrations, from starts that learned potentials proposed, and r²SCAN+rVV10, optB88-vdW and RPBE are single points on those structures. optB88-vdW is close kin to rev-vdW-DF2, so their agreement shows little. RPBE has no dispersion, so it binds large fragments too weakly, to the slab and to each other. A star marks what is adsorbed. Energies are electronic, with no zero-point energy unless they say so. PET-MAD ran with D3 dispersion. The slab is Co36Si72, with its lowest 54 atoms held, in a cell of 1.12 nm² by 32.5 Å, with a dipole correction. Its k-mesh is 2×2 shifted for structures and 3×3 shifted for energies, which are extrapolated from a Gaussian smearing of 0.2 eV. Each energy had a search for lower electronic states. rev-vdW-DF2's also tested for a magnet, and the other methods have spin only where it found one. In a bond or a structure the slab's atoms are marked (s) and the layer's (l), and z is from the slab's highest atom under the layer alone. Atoms count as bonded within 1.22 times the sum of their covalent radii plus 0.1 Å, and hollows of different stacking aren't told apart. Wavenumbers are with the slab held still, so by the reduced mass the stretch of a bond to one of its atoms is too low, by up to about half where that atom is much the lighter. The layer is held still too, so the stretch of a heavy atom's bond to one of its light atoms can be several times too low. The layer's copies are spectators, and whatever the equation names is added to them. Every structure has that same count, which stay whole on the slab but are arranged anew, and its energy is taken against the layer alone, as its own search arranged it, which needn't be the lowest way. What is added can squeeze the spectators into the rest of a small cell, which can cost more than on a wide face at this coverage. Only a metal atom that is added, bare or in a complex, may bond to spectators, and not if one of its ligands is their like. Any other bond to one counts as another species, and so as another step. Whether such a layer would form, or last at a process's temperature, isn't tested here.", "the_layer_alone_in_rev-vdW-DF2": {"copies_by_their_bonds": {"Cl to 1 Si": 9}, "it_rebuilds_the_face": "It moves atoms of the slab by up to about 0.9 Å."}, "known_errors": ["Against 9 binding energies of H, O and small molecules on Ru, Rh and Ir, derived from measurements, the mean absolute error was 0.33 eV (29% of the mean size) in rev-vdW-DF2, 0.49 (43%) in r²SCAN+rVV10, 0.33 (29%) in optB88-vdW and 0.29 (25%) in RPBE. In rev-vdW-DF2, all of them were too strong. RPBE's error is mostly that of NH₃ and two alkanes, which it binds too weakly or not at all. In rev-vdW-DF2, 7 differences between them of over 0.2 eV (0.61 on average) were 25% off, and 100% had the right sign. So rev-vdW-DF2 missed our pass mark (0.2 eV and 25%, with differences under 50% off and 85% right in sign). Trends between faces are barely tested. No measured case had a halogen, a precursor or a large ligand, or was on Mo or a compound.", "That check is of clean faces. Among spectators only two values were checked, water's binding among O on Ru and CO's barrier to burning among O on Rh (with 0.44 of a layer, against the measured 0.5), and the mean absolute error was 0.18 eV (20% of the mean size) in rev-vdW-DF2, 0.33 (37%) in r²SCAN+rVV10, 0.18 (21%) in optB88-vdW and 0.27 (30%) in RPBE. These are too few for a pass.", "A lower arrangement may exist. A fragment that is no step's reactant has seldom had such a start.", "Of 161 random states and tops on covered faces, a search twice as long from another seed found one lower by over 0.1 eV for 29 (18%), by 1.12 eV at most, and only a higher one for 25. It found one for 1 of the 2 that had none.", "In 14 random cases with no spin in the narrower cells, VASP's r²SCAN+rVV10 gave the saddles' heights over their two ends within 0.008 eV of this program's on average (1.0% of their mean size), and 0.04 eV at worst."], "search": "The learned potential PET-MAD relaxed 112 starts, and then 64 changes to the lowest. The starts brought the free molecule down onto the layer or into a hole in it, or took its poses from the clean face, so a lower form may lie behind a barrier. Some were set aside, as a spectator rose out of contact with the slab (1 start). Another learned potential relaxed the lowest again. DFT relaxed 5 of the proposed structures.", "reaction": "Si2Cl6(g) → Si2Cl6*", "its_energy_eV": {"covered": {"rev-vdW-DF2": -0.34, "r²SCAN+rVV10": -0.38, "optB88-vdW": -0.51, "RPBE": 0.16, "range": "0.67 eV, 193% of their mean size (0.17 eV without RPBE)", "signs": "differ, but only by RPBE's"}, "clean": {"rev-vdW-DF2": -0.49, "r²SCAN+rVV10": -0.51, "optB88-vdW": -0.65, "RPBE": 0.37}}, "rise_from_the_clean_face_eV": {"rev-vdW-DF2": 0.15, "r²SCAN+rVV10": 0.13, "optB88-vdW": 0.14, "RPBE": -0.21, "range": "0.36 eV, 229% of their mean size (0.02 eV without RPBE)", "signs": "differ, but only by RPBE's"}, "in_rev-vdW-DF2": {"bonded": "it lies clear of the slab", "bonded_on_the_clean_face": "no bond to the slab", "bonds_to_the_slab_Å": "none, and the nearest contact is 5.40 Å", "own_bonds_Å": {"Cl1–Si2": 2.05, "Si2–Cl3": 2.05, "Si2–Cl4": 2.05, "Si2–Si5": 2.34, "Si5–Cl6": 2.05, "Si5–Cl7": 2.05, "Si5–Cl8": 2.05}, "bader_charge_e": 0.01, "bader_charges_e": {"Cl1": -0.72, "Si2": 2.15, "Cl3": -0.71, "Cl4": -0.72, "Si5": 2.15, "Cl6": -0.72, "Cl7": -0.71, "Cl8": -0.71}, "work_function_eV": {"the_layer_alone": 5.96, "with_it": 5.95}, "wavenumbers_cm-1": "5 10 12 20 22 29 35 57 59 116 116 121 165 165 198 198 228 332 433 564 565 576 585 595", "to_the_nearest_spectators_Å": ["Cl3–Cl(l) 3.58", "Cl3–Cl(l) 3.61", "Cl7–Cl(l) 3.66"], "structure_Å": "Cl1 0.00 0.00 7.87; Si2 0.48 -1.64 6.75; Cl3 1.40 -1.04 5.02; Cl4 1.74 -2.86 7.80; Si5 -1.47 -2.82 6.21; Cl6 -2.41 -3.42 7.93; Cl7 -0.97 -4.46 5.09; Cl8 -2.72 -1.60 5.14; Cl(l) 1.10 0.96 2.06; Cl(l) 3.00 -2.34 2.06; Cl(l) -2.68 -5.60 2.06"}, "notes_on_the_results": {"doubts": ["Si2Cl6*, with the layer, moves an atom of the slab by about 0.92 Å, so it doesn't simply lie on the face as that was cut."]}, "run_times": ["a search for a fragment's layers with the learned potential PET-MAD (126 atoms): 2,509 s on 16 vCPUs (AMD EPYC).", "anneals by molecular dynamics, and relaxations with a learned potential, and not DFT (117 atoms): 111 s on one shared H100.", "relaxations with a learned potential, and not DFT, 2 runs (117 to 125 atoms): 1 to 2 s each on one shared H100.", "rev-vdW-DF2 relaxation of a slab in our DFT code, 7 runs (117 to 125 atoms): 76 to 680 s each on 16 vCPUs (AMD EPYC, Intel Xeon).", "rev-vdW-DF2 single point on a slab in our DFT code, with a search for lower electronic states, 4 runs (117 to 125 atoms): 26 to 855 s each on 16 vCPUs (AMD EPYC, Intel Xeon).", "a search for a fragment's poses with the learned potential PET-MAD (116 atoms): 670 s on 16 vCPUs (AMD EPYC).", "a search for a fragment's poses among spectators with the learned potential PET-MAD (125 atoms): 1,048 s on 16 vCPUs (Intel Xeon).", "r²SCAN+rVV10 single point on a slab in our DFT code, with a search for lower electronic states, 2 runs (117 to 125 atoms): 233 to 589 s each on 16 vCPUs (AMD EPYC, Intel Xeon).", "optB88-vdW single point on a slab in our DFT code, with a search for lower electronic states, 2 runs (117 to 125 atoms): 54 to 221 s each on 16 vCPUs (AMD EPYC, Intel Xeon).", "RPBE single point on a slab in our DFT code, with a search for lower electronic states, 2 runs (117 to 125 atoms): 59 to 68 s each on 16 vCPUs (AMD EPYC).", "rev-vdW-DF2 force constants of an adsorbate by finite differences in our DFT code, 2 runs (125 atoms): 415 to 643 s each on 16 vCPUs (AMD EPYC, Intel Xeon)."]}